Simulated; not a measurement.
{"formula": "YScNi", "space_group": "P2_1/m", "property": "plasma frequency and Fermi velocity", "method": {"name": "r²SCAN", "program": "The DFT code and BoltzTraP2 26.3.1", "known_error": "In our tests on 28 metals, its plasma frequencies missed the measured ones by 13% in the median and were mostly too high, most of all in the magnets Fe and FeSn, at 1.7 and 2.6 times the measured."}, "notes": ["BoltzTraP2 interpolated the bands from 2984 irreducible k-points. The sums over the Fermi surface are at 300 K, without spin–orbit coupling. The plasma frequency is Drude's, unscreened. All electrons are taken to have one mean free path λ, which isn't calculated. Correlations that make electrons heavier are left out."], "structure": {"cell": {"a": 6.738, "b": 4.665, "c": 12.127, "beta": 90.92}, "sites": [["Y", "2e", 0.0081, 0.25, 0.2848], ["Y", "2e", 0.5201, 0.25, 0.383], ["Y", "2e", 0.6162, 0.25, 0.0869], ["Sc", "2e", 0.0364, 0.25, 0.9171], ["Sc", "2e", 0.137, 0.25, 0.5508], ["Sc", "2e", 0.6476, 0.25, 0.7825], ["Ni", "2e", 0.2149, 0.25, 0.1078], ["Ni", "2e", 0.2739, 0.25, 0.757], ["Ni", "2e", 0.7613, 0.25, 0.564]], "relaxed_in": "r²SCAN", "starting_structure": "a calculated one from the Alexandria database"}, "values": {"plasma_frequency_eV": 2.17, "rms_fermi_velocity_1e5_m_per_s": 1.91, "resistivity_times_mean_free_path_1e-16_ohm_m2": 21.7, "lowest_plasma_frequency_eV": 1.61, "highest_plasma_frequency_eV": 2.96, "resistivity_times_mean_free_path_along_best_axis_1e-16_ohm_m2": 11.9, "resistivity_times_mean_free_path_along_worst_axis_1e-16_ohm_m2": 38.5}, "ground_state": {"method": "r²SCAN", "program": "dft", "energy_above_hull_meV_per_atom": 27, "magnetic_order": "none"}, "notes_on_the_results": {"notes": ["The plasma frequency is 2.96 eV along b, 1.66 at 24° from [101] and 1.61 at 8° from [10−1], with a root mean square of 2.17. On their own k-mesh, these sums have 1.05 states per eV and atom at the Fermi level.", "The resistivity times λ is 11.9 × 10⁻¹⁶ Ω m² along b, 35.6 at 26° from the normal to the bc plane and 38.5 at 3° from [10−1], with a harmonic mean of 21.7."]}, "run_times": {"this_property": ["r²SCAN single point with band energies, 13 runs (18 atoms, 126 k-points): from 20 s (bands at 160 k-points) to 77 s (bands at 746 k-points) on 16 vCPUs (AMD EPYC), summing to 11 min.", "BoltzTraP2, band interpolation and Boltzmann transport, 5 runs (18 atoms, 12 bands): from 3 s (64 irreducible k-points) to 57 s (2,984 irreducible k-points) on 4 vCPUs (AMD EPYC), summing to 76 s.", "Together these used 3.1 vCPU-hours."]}}